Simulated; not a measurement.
{"formula": "Al(SeO3)2·2H2O", "space_group": "P2_1/c", "property": "magnetic ground state among collinear orders", "method": {"name": "r²SCAN+rVV10", "program": "dft", "known_error": "On oxides and halides that come out as metals without a U in our tests, it told rightly whether a magnet has a net moment or is an antiferromagnet in 25 of 44, and gave moments to 32 of 38 that have no magnetic order. Its competing phases and elements may have used any of our builds. Put on one zero, their energies agreed within 0.13 meV per atom in nine of ten, but about one magnetic run in fifty ended in another state."}, "notes": ["The moments are spins alone, and a site's is that within a sphere whose radius is about 0.4 of its atom's shortest bond.", "A label such as O1 counts that element's sites, in the structure's order.", "Without a U, r²SCAN+rVV10 can turn an insulating oxide or halide with moments into a metal.", "r²SCAN+rVV10 can give a metal moments that are too large, or that the real one lacks, and can choose the wrong order."], "caution": "Some of these results are doubtful; see the notes after them.", "values": {"magnetic_order": "ferromagnetic", "kind_of_order_is_decided_in_this_method": false, "net_moment_μB_per_formula_unit": 1.0, "magnetisation_T": 0.072, "site_moments_μB": {"O1": 0.11, "O3": 0.05, "O4": 0.17}, "spin_polarisation_at_fermi_level_percent": -100, "whole_band_gap_of_the_insulating_spin_eV": 5.24, "list_of_orders": [{"order": "parallel spins", "energy_meV_per_magnetic_atom": 0}, {"order": "spins opposed in none of the O4–O4 pairs at 3.53 Å, all at 4.53 Å, none at 5.76 Å and all at 7.19 Å", "energy_meV_per_magnetic_atom": 0.9}, {"order": "spins opposed in all of the O4–O4 pairs at 3.53 Å, half at 4.53 Å, half at 5.76 Å and all at 7.19 Å", "energy_meV_per_magnetic_atom": 2.3}, {"order": "spins opposed in all of the O4–O4 pairs at 3.53 Å, half at 4.53 Å, half at 5.76 Å and none at 7.19 Å", "energy_meV_per_magnetic_atom": 2.5}]}, "structure": {"cell": {"a": 7.186, "b": 6.216, "c": 9.036, "beta": 126.89}, "sites": [["Al", "2a", 0, 0, 0], ["H", "4e", 0.3156, 0.2273, 0.0442], ["H", "4e", 0.3201, 0.2406, 0.7216], ["Se", "4e", 0.2597, 0.6911, 0.8987], ["O", "4e", 0.0874, 0.5932, 0.3534], ["O", "4e", 0.2169, 0.2344, 0.0865], ["O", "4e", 0.2328, 0.6723, 0.7002], ["O", "4e", 0.4658, 0.2216, 0.9525]], "relaxed_in": "r²SCAN+rVV10", "starting_structure": "a calculated one from the Materials Project"}, "ground_state": {"method": "r²SCAN+rVV10", "program": "dft", "energy_above_hull_meV_per_atom": 64}, "notes_on_the_results": {"notes": ["By their coarse meshes of k-points, the list's energies can be several meV off.", "The polarisation is averaged over about 0.1 eV, and is negative since it favours the minority spin.", "The magnetic order is undecided, since the lowest states are too close to rank with confidence. One of them has opposed spins and no net moment, and the values are for another.", "This is the lowest state found from 14 collinear starts. The list's distances and energies, per magnetic atom, are from rougher runs with fewer k-points, on the structure relaxed from parallel spins. With the two compared states relaxed and with the full k-points, the best other state lies 0.7 meV per magnetic atom higher. The list leaves out further states, from +2.9 up. The atoms that count as magnetic here are half of the O.", "It is a half-metal, with its gap in the majority spin."]}}